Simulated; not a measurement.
{"formula": "Sr3CaCu", "space_group": "P2_1/m", "property": "electric field gradients and quadrupole couplings", "method": {"name": "r²SCAN", "program": "dft", "known_error": "These runs use the DFT code's usual PAW data, as the ground state did."}, "notes": ["The gradients are for atoms at rest. Vzz is the tensor's principal value of largest size. A coupling is the size of eQVzz/h, for the isotope's tabulated quadrupole moment Q (Stone, IAEA, INDC(NDS)-0833, 2021). A site's number counts its element's sites in the structure's order.", "The gradients are those of the magnetic state, whose order, uneven filling of the orbitals or slight distortion can give a site a gradient or an asymmetry that the structure's symmetry forbids. Where it makes a site's atoms differ, the largest is given. An NQR line leaves out the hyperfine field of that order, which would split it.", "The remaining notes are on the crystal's structure and ground state.", "r²SCAN can give a metal moments that are too large, or that the real one lacks, and can choose the wrong order."], "caution": "Some of these results are doubtful; see the notes after them.", "values": {"sites": {"Sr1": {"Vzz_1e21_V_per_m2": 1.29, "asymmetry": 0.81, "isotope": "87Sr", "quadrupole_coupling_size_MHz": 9.51, "highest_NQR_line_MHz": 1.5}, "Sr2": {"Vzz_1e21_V_per_m2": -3.66, "asymmetry": 0.91, "isotope": "87Sr", "quadrupole_coupling_size_MHz": 27.0, "highest_NQR_line_MHz": 4.18}, "Sr3": {"Vzz_1e21_V_per_m2": -2.56, "asymmetry": 0.78, "isotope": "87Sr", "quadrupole_coupling_size_MHz": 18.9, "highest_NQR_line_MHz": 2.99}, "Ca": {"Vzz_1e21_V_per_m2": 0.56, "asymmetry": 0.78, "isotope": "43Ca", "quadrupole_coupling_size_MHz": 0.555, "highest_NQR_line_MHz": 0.111}, "Cu": {"Vzz_1e21_V_per_m2": 3.32, "asymmetry": 0.65, "Vzz_axis": "along c", "isotope": "63Cu", "quadrupole_coupling_size_MHz": 17.6, "highest_NQR_line_MHz": 9.43}}}, "structure": {"cell": {"a": 10.203, "b": 4.329, "c": 11.02, "beta": 116.57}, "sites": [["Sr", "2e", 0.0246, 0.25, 0.1749], ["Sr", "2e", 0.6206, 0.25, 0.7675], ["Sr", "2e", 0.7602, 0.25, 0.458], ["Ca", "2e", 0.3259, 0.25, 0.8996], ["Cu", "2e", 0.4348, 0.25, 0.4609]], "relaxed_in": "r²SCAN", "starting_structure": "a calculated one from the Alexandria database"}, "ground_state": {"method": "r²SCAN", "program": "dft", "energy_above_hull_meV_per_atom": null, "magnetic_order": "ferromagnetic", "kind_of_order_is_decided_in_this_method": false}, "notes_on_the_results": {"notes": ["At Sr1, Sr2, Sr3 and Ca, a coarser mesh of k-points may change the gradient by up to a quarter, or by 0.04 × 10²¹ V/m² where it is small.", "Where the asymmetry is near 1, Vzz's sign and axis say little.", "The remaining notes are on the crystal's structure and ground state.", "The magnetic order is undecided, since no order with opposed spins was tried.", "We don't give the energy above the hull, which is in doubt."]}, "run_times": {"this_property": ["r²SCAN single point with electric field gradients (10 atoms, 1,008 k-points, spin-polarised): 6.6 min on 16 vCPUs (Intel Xeon).", "r²SCAN single point with electric field gradients on a coarser k-mesh as a check (10 atoms, 480 k-points, spin-polarised): 3.6 min on 16 vCPUs (Intel Xeon).", "Together these used 2.7 vCPU-hours."]}}